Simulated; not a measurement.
{"formula": "MnNb4Te8", "space_group": "P6_3/mmc", "property": "band gap", "method": {"name": "HSE06, without phonons or spin–orbit coupling", "program": "dft", "known_error": "In our tests HSE06 left no gap in two magnets that are measured to have one of about 1 eV or more."}, "notes": ["The calculation keeps the crystal's symmetry, so it could miss a gap that needs orbitals or charges to order, or atoms to pair.", "The remaining notes are on the crystal's structure and ground state.", "r²SCAN+rVV10 can give a metal moments that are too large, or that the real one lacks, and can choose the wrong order."], "structure": {"cell": {"a": 7.454, "c": 13.857}, "sites": [["Mn", "2a", 0, 0, 0], ["Nb", "2b", 0, 0, 0.25], ["Nb", "6h", 0.4853, 0.9706, 0.25], ["Te", "4f", "1/3", "2/3", 0.1093], ["Te", "12k", 0.1701, 0.3402, 0.6238]], "relaxed_in": "r²SCAN+rVV10", "starting_structure": "a guess, made by putting other elements into another crystal's structure, and relaxing or resizing it with learned potentials"}, "values": {"band_gap_eV": 0.0}, "ground_state": {"method": "r²SCAN+rVV10", "program": "dft", "energy_above_hull_meV_per_atom": 0, "band_gap_eV": 0.0, "band_gap_with_spin_orbit_eV": 0.0, "magnetic_order": "antiferromagnetic"}, "notes_on_the_results": {"notes": ["The valence and conduction bands overlap, by at least 0.37 eV."]}, "run_times": {"this_property": ["HSE06 single point with band energies, 2 runs (26 atoms, 18 k-points, bands at 6 k-points, spin-polarised): 1.9 to 4.1 min each on 32 vCPUs.", "PBEsol+U single point, 5 runs (26 atoms, 2×2×2 k-mesh, spin-polarised): 12 to 39 s each on 4 vCPUs (AMD EPYC), summing to 2.3 min.", "PBEsol+U search for the lowest filling of the orbitals (26 atoms, 2×2×2 k-mesh, spin-polarised, light settings): 2.0 min on 16 vCPUs (AMD EPYC).", "Together these used 3.8 vCPU-hours."]}}